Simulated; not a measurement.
{"formula": "Pt6ZnSn", "space_group": "P4/mmm", "property": "optical response and colour of a metal", "method": {"name": "r²SCAN", "program": "dft", "known_error": "In our tests on 21 metals, its reflectance near 633 nm missed the measured one by 4 percentage points in the median, but by 19 to 28 in copper, TiN and AuAl₂, and in an earlier test by 38 in VN."}, "notes": ["The spectrum is that of independent particles, without local fields or spin–orbit coupling. The free electrons' damping isn't calculated, but taken as 0.1 eV. The transitions between bands are smeared by 0.1 eV, and their lifetimes, which would smooth peaks and dips, are left out.", "A reflectance is a flat surface's at normal incidence, and the colour is that of its mirror reflection in daylight. They and ε are means over polarisations. The film is free-standing and has that mean ε, and the sunlight is AM1.5G. The sphere is far smaller than the wavelength, and a value for a range is a mean over photon energy.", "The lowest plasmon is taken as the first energy at which ε₁ rises through zero with an ε₂ under 2, or under 5 if that zero is sharp. The strongest peak of energy loss can lie far higher. Over 8 eV ε₁ often grazes zero, so the plasmon can be many eV wide, and another zero could have counted. Its energy hasn't been tested against measurement."], "structure": {"cell": {"a": 3.961, "c": 7.92}, "sites": [["Pt", "1a", 0, 0, 0], ["Pt", "1b", 0, 0, 0.5], ["Pt", "4i", 0, 0.5, 0.2405], ["Zn", "1c", 0.5, 0.5, 0], ["Sn", "1d", 0.5, 0.5, 0.5]], "relaxed_in": "r²SCAN", "starting_structure": "a calculated one from the Alexandria database"}, "values": {"unscreened_plasma_energy_of_free_electrons_eV": 4.25, "polarisation_of_plasmon_and_onset": "none, as they are those of the mean ε", "lowest_plasmon_eV": 22.81, "interband_onset_eV": null, "reflectance_percent": {"450 nm": 62, "550 nm": 65, "633 nm": 64, "650 nm": 63}, "permittivity_at_633_nm": {"ε1": 3.6, "ε2": 41}, "interband_ε2": {"0.5 eV": 31, "0.75 eV": 29, "1 eV": 26, "1.25 eV": 27, "1.5 eV": 35, "2 eV": 40, "3 eV": 15, "5 eV": 7.7}, "colour_CIELAB": {"L*": 85, "a*": -3, "b*": 2, "C*": 4}, "sunlight_absorbed_by_an_opaque_piece_percent": 39, "daylight_through_a_10_nm_film_percent": 11, "width_of_hyperbolic_range_eV": 0.0, "absorption_of_a_small_sphere_in_water_um2_per_um3": {"400 to 700 nm": 11, "700 to 1350 nm": 3.1}, "mean_interband_ε2_from_800_to_2500_nm": 29}, "ground_state": {"method": "r²SCAN", "program": "dft", "energy_above_hull_meV_per_atom": 3, "magnetic_order": "none"}, "notes_on_the_results": {"notes": ["The free electrons' plasma energy is 4.25 eV (4.3 across c and 4.2 along c). The mean ε₁ first rises through zero at 0.80 eV, but with an ε₂ of 31 that is too damped to count as a plasmon. The lowest zero that is sharp, or has little loss, is the plasmon at 22.81 eV.", "Up to 8 eV, the mean ε₂ of the transitions between bands has a local peak of 42 at 1.8 eV. It is already over 1 at 0.3 eV, the lowest energy that is looked at, so no onset is given. A clear window, in which it stays under 1 just above the plasmon, is looked for only where the plasmon lies under 5 eV.", "The absorption of a small sphere of it in water has no strong, clear peak between 0.5 and 5 eV, but rises to 65 μm² per μm³ by 5 eV. The sphere's plasmon needs ε₁ near −3.5 and a small ε₂.", "From 6.65 eV to 6.90 eV, ε₁ is negative for one polarisation and positive for another, and that is the widest of several such stretches. But to count as hyperbolic it has to be larger in size than ε₂ in both, and no such range is 0.05 eV wide. Within that stretch it comes nearest at 6.78 eV, where ε is 0.55 + 6.7i across c and −0.54 + 6.7i along c."]}, "run_times": {"this_property": ["r²SCAN single point with independent-particle optics (8 atoms, 486 k-points, 136 bands, k·p interpolation between the k-points): 89 s on 4 vCPUs (AMD EPYC)."]}}